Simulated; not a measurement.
{"formula": "PmHICl", "space_group": "R3m", "property": "refractive index and optical absorption", "method": {"name": "r²SCAN+rVV10 by independent particles, moved to HSE06's gap, without excitons, local fields, phonons or spin–orbit coupling", "program": "our DFT code", "known_error": "We have no test with 4f electrons held in the core, and in our tests on 54 other crystals with direct gaps over 1.2 eV, it missed the refractive index measured below the gap by 3% on average."}, "notes": ["Local fields would lower the index and the absorption most for light polarised perpendicular to its layers. In our tests on four layered semiconductors, that index less the one within the layers was 0.2 to 0.6 too high, so a large birefringence may be half the real one, and a small one many times too small or of the wrong sign. The 4f electrons of Pm are held in the core, so every transition from or to them is missing, and the real crystal can absorb light below these onsets.", "The onsets rest on HSE06's gap, which is too narrow in such halides, and leave out excitons, which lower a real edge and so take back part of that error. In our tests on five, that gap lay from 1.5 eV under the measured edge of absorption to 0.3 above it.", "Coordinates of k are in the reciprocal axes of the conventional cell.", "The remaining notes are on the crystal's structure and ground state.", "Pm is calculated as trivalent, with its 4f electrons held in the core, so their moment and levels are left out. Its PAW file is pslibrary's, regenerated with an added f projector that was set by agreement with VASP.", "The gap in r²SCAN+rVV10 is usually too narrow, but the 4f levels that are left out, above all Pr's and Tb's, can really lie inside a wide gap, and make the real one narrower still.", "With spin–orbit coupling a gap in r²SCAN+rVV10 is usually too narrow, so it needn't be nearer the real one than the gap without.", "The ground state's values with spin–orbit coupling are our DFT code's without it, plus the changes that VASP finds in r²SCAN, since our DFT code can't add it with our PAW files that hold 4f electrons in the core."], "caution": "Some of these results are doubtful; see the notes after them.", "values": {"refractive_index_at_long_wavelengths": 2.16, "electronic_permittivity": 4.64, "refractive_index_at_589_nm": 2.23, "refractive_index_at_589_nm_by_polarisation": {"across c": 2.27, "along c": 2.17}, "birefringence_at_long_wavelengths": 0.083, "birefringence_at_589_nm": 0.1, "abbe_number": 20, "onset_of_direct_absorption_at_1_per_μm_eV": 4.43, "onset_above_band_gap_eV": 0.1, "onset_of_direct_absorption_at_10_per_μm_eV": 4.49, "direct_absorption_at_589_nm_per_μm": 0, "efficiency_of_an_ideal_solar_cell_0.5_μm_thick_by_direct_absorption_percent": 0.0}, "structure": {"cell": {"a": 3.983, "c": 21.353}, "sites": [["Pm", "3a", 0, 0, 0], ["H", "3a", 0, 0, 0.3357], ["I", "3a", 0, 0, 0.7695], ["Cl", "3a", 0, 0, 0.5865]], "relaxed_in": "r²SCAN+rVV10", "starting_structure": "a calculated one from the Alexandria database"}, "ground_state": {"method": "r²SCAN+rVV10", "program": "our DFT code", "energy_above_hull_meV_per_atom": 9, "magnetic_order_without_4f_moments": "none"}, "notes_on_the_results": {"notes": ["Every transition is moved up by 0.54 eV, which makes the least direct gap 4.43 eV, as in HSE06. The band gap in HSE06 is 4.32 eV, and without phonons nothing is absorbed between the two.", "The transition across r²SCAN+rVV10's least direct gap, at a point near k = (0.03, 0.02, 1.47), is allowed: its Kane energy 2|p|²/m is 1.84 eV, as a mean over polarisations (2.3 across c and 0.90 along c). That is summed over the 2 transitions within about 0.03 eV of the lowest. Another strong transition lies only 0.10 eV higher, and isn't counted.", "Up to 11 eV, the mean ε₂, smoothed by 0.1 eV, has peaks of 8.1 at 6.5 eV, 6.7 at 7.1 eV and 6.6 at 7.8 eV.", "Spin–orbit coupling, which is left out, narrows the least direct gap by an estimated 0.29 eV, and may move the onsets by as much.", "The remaining notes are on the crystal's structure and ground state.", "The ground state's band edges weren't searched for again with spin–orbit coupling, so its gap with that may be too wide."]}, "run_times": {"this_property": ["Our DFT code, HSE06 single point with band energies (4 atoms, 50 k-points, bands at 3 k-points): 12 s on 16 vCPUs (AMD EPYC).", "Our DFT code, r²SCAN+rVV10 single point with independent-particle optics (4 atoms, 196 k-points, 42 bands, k·p interpolation between the k-points): 23 s on 4 vCPUs (Intel Xeon).", "Our DFT code, r²SCAN+rVV10 single point with independent-particle optics (4 atoms, 196 k-points, 1 k-point for the optics, 15 empty bands): 16 s on 4 vCPUs (Intel Xeon).", "Together these used 5.8 vCPU-minutes."]}}